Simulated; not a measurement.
{"property": "hyperfine couplings of a paramagnetic defect, as ESR and ENDOR would see them", "host": "α-Al₂O₃", "formula": "Al2O3", "defect": "C on a site of Al next to Zn on a site of Al", "symbol": "C_Al–Zn_Al", "charge": 3, "spin_S": "3/2", "method": "Every coupling is calculated by DFT, and not measured, in the plane-wave PAW program VASP 6.6.1 (a patched build), with the tensors as in Szász, Hornos, Marsman and Gali (Phys. Rev. B 88, 075202). Each is under its method's name: the screened hybrid HSE06; DD-PBE0, an unscreened hybrid with a share of 1/ε∞ = 0.322 of exact exchange (with ε∞ from r²SCAN in our DFT code); the meta-GGA r²SCAN; or the GGA PBEsol. With less exact exchange a trapped carrier tends to spread further. The cell has 190 sites, on r²SCAN's lattice from our DFT code, with the Γ point alone, a cutoff of 400 eV and the PAW files Al_GW, C, O and Zn_GW. The starting structure and the spin came from an earlier search over sites, shapes and spins, in r²SCAN and HSE06 in our DFT code. HSE06 relaxed it at that spin, aiming at forces under 0.05 eV/Å. Each method was then made self-consistent at that one structure and spin, from HSE06's orbitals. The contact term includes VASP's perturbative term for the core's polarisation at C and O, which VASP finds with a GGA's potential in every method. It leaves out the frozen core's polarisation at Al and Zn. No zero-field splitting is given, since this method can't give one for spins on heavier atoms or on separate anions. The calculation is scalar-relativistic, with no spin–orbit coupling, and so has no g shift and no orbital term. It has no vibrations either. Nuclear spins, moments and abundances are from EasySpin's table, after Stone (IAEA INDC(NDS)-0658 and 0650). For Zn the quadrupole moment is from Stone's later table (INDC(NDS)-0833).", "lab_check": "For nuclei other than transition-metal guests' own, the method passed its check against 73 measured couplings of 45 centres: HSE06's median error in a coupling's size was 7%, with 65 within 30%. DD-PBE0's was 7%, r²SCAN's 10% and PBEsol's 19%. HSE06's median error in 16 measured quadrupole couplings' sizes was 8%, and 58 of 71 centres had the point group of their source's model. Signs weren't checked, and many of the measured values were read from abstracts or from others' tables. Another 8 measured centres have no finished calculation.", "known_error": "In tests in HSE06 on a few centres, the largest coupling of the atom with the most spin changed by up to 7% in a cell twice as large (5 centres, in SiC, AlN, Si₃N₄ and HfO₂), by up to 3% with a higher cutoff and finer grids (9 centres), and by under 1% when relaxed further (10). In the first two of those tests, weaker couplings changed by up to 11% and 6%. All of those were at the Γ point. For five more centres in smaller cells of InGaZnO₄, In₂O₃ and ZnO, three of them at a mean-value point, the higher cutoff and finer grids changed none by over 4%. In narrower gaps the spin reaches further, and the errors are larger: for Se⁺ in Si, in PBEsol, 512 sites on a mesh changed the nearest Si's coupling by about 20%, and a weaker one by over a factor of two. Each PAW file was tested on a few small radicals or free ions, against all-electron X2C in PySCF in the same functional, with the coupling's operator by our own code. Each isotope below has VASP's error in a for the worst test with s-like spin, and for the worst with pure p or d spin, whose a comes from polarisation alone, where there was such a test. Those errors are percentages of the all-electron HSE06 value, and a positive one lies on the side away from zero. With p or d spin, much of r²SCAN's and PBEsol's difference from HSE06 in a is this error in the core's treatment, so b and the atoms' spins compare the functionals more fairly. The field gradients weren't tested in that way. Quadrupole couplings of B, Zn, Ga, Ge and In may be somewhat off. Searching 61 defects again, with three times the random moves, found a lower state at 7 of their 183 stable charges (4%).", "definitions": "Couplings are for H = S·A·I, with the state's whole spin S, and include the sign of the isotope's magnetic moment. The isotropic part a is the contact term. The axial part b is half of the dipolar principal value of largest size, so an axial tensor has a + 2b along its axis and a − b across it. At g = 2, 28.0 MHz splits a line by 1 mT. Vzz is the electric field gradient's principal value of largest size, and η is |Vxx − Vyy|/|Vzz|. In the methods other than HSE06, b and Vzz are from the principal values whose axes lie nearest to HSE06's. An atom's spin is the net spin, in electrons, of all the space that is nearer to it than to any other atom, so a vacancy's is shared among its neighbours. The parts by angular momentum are those within its PAW sphere, which misses much of a diffuse orbital and can take in some of a neighbour's. Places are in Å from the defect's middle. They and the axes are in the Cartesian frame of the primitive cell below. A small v is a vacancy.", "notes": ["The search's lowest state has opposed spins, whose couplings one determinant can't give, so the state with those spins parallel is given by our choice.", "Another state, with Sz = 1/2, was relaxed too, and in HSE06 lies 0.00 eV below this one, which is too close to tell which is the ground state. That one has opposed spins, and so is a mixture of spin states, whose own energies usually lie further apart.", "The quadrupole coupling of Al may be somewhat too small, through its PAW file."], "structure_in_HSE06": {"in_words": "One C lies between the sites, with 3 O at 1.29 Å. One Zn lies between the sites, with 6 O at 1.88 to 2.34 Å. A 6-fold site of Al is empty, 1.25 Å from the C and 3.94 Å from the Zn. A 6-fold site of Al is empty, 1.40 Å from the C and 1.29 Å from the Zn. The two empty sites are 2.65 Å apart. Those two atoms are 2.69 Å apart.", "atoms_as_element_x_y_z_spin": ["C 0.00 0.00 -0.71 0.00", "Zn 0.00 0.00 1.98 0.00", "O -0.65 -1.11 -0.70 0.01", "O 1.29 -0.01 -0.70 0.01", "O -0.64 1.12 -0.70 0.01", "O 0.83 1.64 1.57 0.00", "O 1.00 -1.54 1.57 0.00", "O -1.83 -0.10 1.57 0.00", "O 0.85 -1.70 -2.85 0.77", "O 1.04 1.58 -2.85 0.77", "O -1.89 0.12 -2.85 0.77", "O -0.73 -1.44 3.67 0.00", "O 1.61 0.09 3.67 0.00", "O -0.89 1.35 3.67 0.00"]}, "spin_on_all_atoms_by_element": {"HSE06": {"Al": -0.04, "C": 0.0, "O": 3.04, "Zn": 0.0}, "DD-PBE0": {"Al": -0.05, "C": 0.0, "O": 3.04, "Zn": 0.0}, "r²SCAN": {"Al": -0.04, "C": 0.0, "O": 3.04, "Zn": 0.0}, "PBEsol": {"Al": -0.01, "C": 0.0, "O": 3.01, "Zn": 0.0}}, "isotopes": {"¹³C": {"I": "1/2", "γ/2π_MHz/T": 10.708, "natural_abundance_percent": 1.07, "tests_on_radicals": {"with s-like spin": {"all_electron_a_in_HSE06_MHz": 288, "VASP's_error_percent": {"HSE06": 1, "r²SCAN": 9, "PBEsol": 5}}, "with pure p spin": {"all_electron_a_in_HSE06_MHz": 83.2, "VASP's_error_percent": {"HSE06": 5, "r²SCAN": 40, "PBEsol": 19}}, "VASP's_error_in_b_in_HSE06_percent": 3}}, "⁶⁷Zn": {"I": "5/2", "γ/2π_MHz/T": 2.669, "Q_barn": 0.122, "natural_abundance_percent": 4.1, "tests_on_radicals": {"with s-like spin": {"all_electron_a_in_HSE06_MHz": 577, "VASP's_error_percent": {"HSE06": -2, "r²SCAN": -1, "PBEsol": 0}}, "VASP's_error_in_b_in_HSE06_percent": 3}}, "¹⁷O": {"I": "5/2", "γ/2π_MHz/T": -5.774, "Q_barn": -0.0256, "natural_abundance_percent": 0.038, "tests_on_radicals": {"with s-like spin": {"all_electron_a_in_HSE06_MHz": -275, "VASP's_error_percent": {"HSE06": 3, "r²SCAN": 15, "PBEsol": 6}}, "with pure p spin": {"all_electron_a_in_HSE06_MHz": -58.8, "VASP's_error_percent": {"HSE06": 5, "r²SCAN": 69, "PBEsol": 19}}, "VASP's_error_in_b_in_HSE06_percent": 2}}, "²⁷Al": {"I": "5/2", "γ/2π_MHz/T": 11.103, "Q_barn": 0.1466, "natural_abundance_percent": 100.0, "tests_on_radicals": {"with s-like spin": {"all_electron_a_in_HSE06_MHz": 640, "VASP's_error_percent": {"HSE06": -1, "r²SCAN": -5, "PBEsol": 0}}, "with pure p spin": {"all_electron_a_in_HSE06_MHz": -118, "VASP's_error_percent": {"HSE06": 4, "r²SCAN": 11, "PBEsol": -4}}, "VASP's_error_in_b_in_HSE06_percent": 0}}}, "about_the_shells": "No symmetry was imposed on the runs. The approximate point group has those of the crystal's operations that keep the nearby atoms within 0.07 Å (0.2 Å in a flexible network, if its bonds match), and the main spins and their couplings within 15%, in HSE06 or on a mesh if one was run. Spins and tensors are averaged over it, since the supercell and its k-point often have less symmetry than the defect. Where they split like nuclei by more than that, the group found is too low. A shell is the nuclei of one element that lie about as far from the defect's middle and whose principal values match within about 5% of the largest, by symmetry or by chance. Its values are their mean, and its place, neighbours and axis are those of one of them. Only the defect's own atoms, those with the most spin and the most strongly coupled are given, and none that lies nearly as close to the defect's image in the next cell. The values are for one frozen structure, whose spin can be gathered on fewer atoms than ESR finds. A real centre that hops or tunnels between like distortions shows their average, and one on another of the host's sites may differ.", "approximate_point_group": "C3", "shells": [{"nucleus": "¹³C", "count": 1, "role": "the defect's own", "place_Å": "0.00 0.00 -0.71", "from_the_nearest_atom_with_the_most_spin_Å": 2.86, "neighbours": "3 O at 1.29 Å", "spin_on_each_atom": {"HSE06": 0.002, "DD-PBE0": 0.002, "r²SCAN": 0.001, "PBEsol": 0.002}, "isotropic_a_MHz": {"HSE06": 0.13, "DD-PBE0": 0.13, "r²SCAN": 0.16, "PBEsol": 0.06}, "core's_part_of_a_in_HSE06_MHz": -0.01, "axial_b_MHz": {"HSE06": 0.29, "DD-PBE0": 0.3, "r²SCAN": 0.26, "PBEsol": 0.22}, "principal_values_in_HSE06_MHz": [0.72, -0.17, -0.17], "axis_of_b_in_HSE06": "0.00 0.00 1.00"}, {"nucleus": "⁶⁷Zn", "count": 1, "role": "the defect's own", "place_Å": "0.00 0.00 1.98", "from_the_nearest_atom_with_the_most_spin_Å": 5.19, "neighbours": "3 O at 1.88 Å", "spin_on_each_atom": {"HSE06": 0.0, "DD-PBE0": 0.0, "r²SCAN": 0.0, "PBEsol": 0.0}, "isotropic_a_MHz": {"HSE06": 0.04, "DD-PBE0": 0.02, "r²SCAN": 0.12, "PBEsol": 0.15}, "axial_b_MHz": {"HSE06": 0.03, "DD-PBE0": 0.03, "r²SCAN": 0.03, "PBEsol": 0.02}, "principal_values_in_HSE06_MHz": [0.1, 0.01, 0.01], "quadrupole_coupling_eQVzz/h_MHz": {"HSE06": 37.9, "DD-PBE0": 38.0, "r²SCAN": 37.9, "PBEsol": 37.3}, "η_in_HSE06": 0.0}, {"nucleus": "¹⁷O", "count": 3, "role": "the one with the most spin in HSE06", "place_Å": "-1.89 0.12 -2.85", "neighbours": "3 Al at 1.86 to 1.94 Å", "spin_on_each_atom": {"HSE06": 0.773, "DD-PBE0": 0.807, "r²SCAN": 0.709, "PBEsol": 0.608}, "spin_in_its_sphere_in_HSE06": {"s": 0.011, "p": 0.632}, "isotropic_a_MHz": {"HSE06": -15.2, "DD-PBE0": -17.1, "r²SCAN": -29.2, "PBEsol": -8.16}, "core's_part_of_a_in_HSE06_MHz": 33.5, "axial_b_MHz": {"HSE06": -40.1, "DD-PBE0": -41.6, "r²SCAN": -37.1, "PBEsol": -31.1}, "principal_values_in_HSE06_MHz": [-95.3, 24.9, 24.8], "axis_of_b_in_HSE06": "0.99 -0.13 -0.05", "quadrupole_coupling_eQVzz/h_MHz": {"HSE06": -13.1, "DD-PBE0": -13.8, "r²SCAN": -11.8, "PBEsol": -9.31}, "η_in_HSE06": 0.2}, {"nucleus": "¹⁷O", "count": 3, "place_Å": "-3.83 1.33 -2.80", "from_the_nearest_atom_with_the_most_spin_Å": 2.28, "neighbours": "4 Al at 1.87 to 2.00 Å", "spin_on_each_atom": {"HSE06": 0.158, "DD-PBE0": 0.143, "r²SCAN": 0.168, "PBEsol": 0.178}, "spin_in_its_sphere_in_HSE06": {"s": 0.005, "p": 0.139}, "isotropic_a_MHz": {"HSE06": -10.3, "DD-PBE0": -11.2, "r²SCAN": -12.0, "PBEsol": -6.78}, "core's_part_of_a_in_HSE06_MHz": 7.57, "axial_b_MHz": {"HSE06": -9.22, "DD-PBE0": -8.46, "r²SCAN": -9.68, "PBEsol": -9.74}, "principal_values_in_HSE06_MHz": [-28.8, -1.13, -1.08], "axis_of_b_in_HSE06": "0.80 -0.57 -0.17", "quadrupole_coupling_eQVzz/h_MHz": {"HSE06": 3.26, "DD-PBE0": 3.14, "r²SCAN": 3.22, "PBEsol": 3.2}, "η_in_HSE06": 0.82}, {"nucleus": "²⁷Al", "count": 3, "place_Å": "0.00 -2.77 -4.21", "from_the_nearest_atom_with_the_most_spin_Å": 1.93, "neighbours": "6 O at 1.81 to 2.03 Å", "spin_on_each_atom": {"HSE06": -0.007, "DD-PBE0": -0.008, "r²SCAN": -0.007, "PBEsol": -0.004}, "spin_in_its_sphere_in_HSE06": {"s": -0.003, "p": -0.004, "d": -0.001}, "isotropic_a_MHz": {"HSE06": -7.69, "DD-PBE0": -7.88, "r²SCAN": -6.81, "PBEsol": -6.17}, "axial_b_MHz": {"HSE06": 0.41, "DD-PBE0": 0.44, "r²SCAN": 0.31, "PBEsol": 0.23}, "principal_values_in_HSE06_MHz": [-8.2, -7.98, -6.88], "axis_of_b_in_HSE06": "0.19 0.83 0.52", "quadrupole_coupling_eQVzz/h_MHz": {"HSE06": 4.8, "DD-PBE0": 4.83, "r²SCAN": 4.64, "PBEsol": 4.76}, "η_in_HSE06": 0.79}, {"nucleus": "²⁷Al", "count": 3, "place_Å": "-2.43 -1.46 -3.69", "from_the_nearest_atom_with_the_most_spin_Å": 1.86, "neighbours": "6 O at 1.84 to 2.00 Å", "spin_on_each_atom": {"HSE06": -0.005, "DD-PBE0": -0.005, "r²SCAN": -0.006, "PBEsol": -0.004}, "spin_in_its_sphere_in_HSE06": {"s": -0.002, "p": -0.004}, "isotropic_a_MHz": {"HSE06": -6.59, "DD-PBE0": -6.7, "r²SCAN": -6.63, "PBEsol": -5.94}, "axial_b_MHz": {"HSE06": 0.43, "DD-PBE0": 0.44, "r²SCAN": 0.35, "PBEsol": 0.3}, "principal_values_in_HSE06_MHz": [-7.22, -6.81, -5.73], "axis_of_b_in_HSE06": "0.42 0.82 0.40", "quadrupole_coupling_eQVzz/h_MHz": {"HSE06": 2.21, "DD-PBE0": 2.14, "r²SCAN": 2.28, "PBEsol": 2.53}, "η_in_HSE06": 0.68}, {"nucleus": "²⁷Al", "count": 3, "place_Å": "0.01 -2.80 -1.50", "from_the_nearest_atom_with_the_most_spin_Å": 1.94, "neighbours": "6 O at 1.81 to 1.98 Å", "spin_on_each_atom": {"HSE06": -0.005, "DD-PBE0": -0.006, "r²SCAN": -0.005, "PBEsol": -0.004}, "spin_in_its_sphere_in_HSE06": {"s": -0.002, "p": -0.003, "d": -0.001}, "isotropic_a_MHz": {"HSE06": -6.2, "DD-PBE0": -6.36, "r²SCAN": -5.69, "PBEsol": -5.14}, "axial_b_MHz": {"HSE06": 0.5, "DD-PBE0": 0.52, "r²SCAN": 0.43, "PBEsol": 0.39}, "principal_values_in_HSE06_MHz": [-6.82, -6.57, -5.21], "axis_of_b_in_HSE06": "0.25 0.72 -0.65", "quadrupole_coupling_eQVzz/h_MHz": {"HSE06": 7.4, "DD-PBE0": 7.32, "r²SCAN": 7.25, "PBEsol": 7.47}, "η_in_HSE06": 0.45}, {"nucleus": "¹⁷O", "count": 3, "place_Å": "-0.92 -1.36 -4.92", "from_the_nearest_atom_with_the_most_spin_Å": 2.72, "neighbours": "4 Al at 1.83 to 2.04 Å", "spin_on_each_atom": {"HSE06": 0.025, "DD-PBE0": 0.021, "r²SCAN": 0.038, "PBEsol": 0.05}, "spin_in_its_sphere_in_HSE06": {"s": 0.001, "p": 0.023}, "isotropic_a_MHz": {"HSE06": -1.14, "DD-PBE0": -1.19, "r²SCAN": -1.71, "PBEsol": -0.81}, "core's_part_of_a_in_HSE06_MHz": 1.29, "axial_b_MHz": {"HSE06": -1.47, "DD-PBE0": -1.28, "r²SCAN": -2.04, "PBEsol": -2.48}, "principal_values_in_HSE06_MHz": [-4.07, 0.66, 0.0], "axis_of_b_in_HSE06": "0.02 0.50 0.87", "quadrupole_coupling_eQVzz/h_MHz": {"HSE06": 1.74, "DD-PBE0": 1.79, "r²SCAN": 1.45, "PBEsol": 1.33}, "η_in_HSE06": 0.46}], "agreement_between_methods": {"about": "Each is against HSE06. The overlap is 1 − Σ|s − s′|/Σ(|s| + |s′|) over all atoms, and is 1 where their spins are the same. The counts and the mean are over the shells above that have a principal value of 5 MHz or more in HSE06, and the mean is of the changes' sizes, in the principal value whose axis lies nearest to that of HSE06's largest.", "DD-PBE0": {"overlap_of_the_atoms'_spins": 0.97, "shells_with_the_same_sign_of_a": "5 of 5", "same_strongest_shell": true, "mean_change_in_the_largest_principal_value_percent": 3}, "r²SCAN": {"overlap_of_the_atoms'_spins": 0.94, "shells_with_the_same_sign_of_a": "5 of 5", "same_strongest_shell": true, "mean_change_in_the_largest_principal_value_percent": 8}, "PBEsol": {"overlap_of_the_atoms'_spins": 0.84, "shells_with_the_same_sign_of_a": "5 of 5", "same_strongest_shell": true, "mean_change_in_the_largest_principal_value_percent": 16}}, "host_crystal": {"space_group": "R-3c", "primitive_cell_Å": ["-4.7596 0.0000 0.0000", "2.3798 -4.1219 0.0000", "-2.3798 1.3740 4.3321"], "supercell_matrix": [[-2, -3, -1], [0, 2, -1], [3, 0, -1]], "nearest_image_Å": 12.7}, "run_times": ["a rough start in PBEsol or PBEsol+U, an HSE06 relaxation, and the couplings in HSE06 and then in the three other methods, in VASP (190 atoms): 8,391 s on 16 vCPUs (AMD EPYC).", "a rough start in PBEsol or PBEsol+U and an HSE06 relaxation of the other state, in VASP (190 atoms): 4,358 s on 16 vCPUs (AMD EPYC)."]}